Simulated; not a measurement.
{"formula": "TiPd5P", "space_group": "P4/mmm", "property": "magnetic ground state among collinear orders", "method": {"name": "r²SCAN", "program": "dft", "known_error": "On metals with no moment on V to Ni or in an f shell in our tests, it told rightly whether a magnet has a net moment or is an antiferromagnet in 4 of 7, gave moments to 7 of 18 that have no magnetic order, and made weak magnets' moments several times too large. Its competing phases and elements may have used one too. Put on one zero, their energies agreed within 0.13 meV per atom in nine of ten, but about one magnetic run in fifty ended in another state."}, "notes": ["The moments are spins alone, and a site's is that within a sphere whose radius is about 0.4 of its atom's shortest bond."], "caution": "Some of these results are doubtful; see the notes after them.", "structure": {"cell": {"a": 3.92, "c": 6.802}, "sites": [["Ti", "1a", 0, 0, 0], ["Pd", "1c", 0.5, 0.5, 0], ["Pd", "4i", 0, 0.5, 0.2883], ["P", "1d", 0.5, 0.5, 0.5]], "relaxed_in": "r²SCAN", "starting_structure": "a calculated one, made by putting other elements into a structure from the Materials Project or the Crystallography Open Database and relaxing it with the learned potential PET-OMat"}, "values": {"magnetic_order": "antiferromagnetic", "kind_of_order_is_decided_in_this_method": true, "net_moment_μB_per_formula_unit": 0.0, "site_moments_μB": {"Ti": [0.31, -0.31]}, "list_of_orders": [{"order": "the ground state's order (spins opposed in all of the Ti–Ti pairs at 3.92 Å and all at 6.80 Å)", "energy_meV_per_magnetic_atom": -3.1}, {"order": "spins opposed in all of the Ti–Ti pairs at 3.92 Å and none at 6.80 Å", "energy_meV_per_magnetic_atom": -2.2}, {"order": "spins opposed in none of the Ti–Ti pairs at 3.92 Å and all at 6.80 Å", "energy_meV_per_magnetic_atom": -2.0}, {"order": "parallel spins", "energy_meV_per_magnetic_atom": 0}]}, "ground_state": {"method": "r²SCAN", "program": "dft", "energy_above_hull_meV_per_atom": 0}, "notes_on_the_results": {"notes": ["By their coarse meshes of k-points, the list's energies can be several meV off.", "Spins are opposed in all of the Ti–Ti pairs at 3.92 Å and in none at 5.54 Å. The spins form alternating (111) layers, 2.6 Å apart. DFT often gives a metal weak moments that the real one lacks, so this one's may not be real.", "This is the lowest state found from seven collinear starts. The list's distances and energies, per Ti, are from rougher runs with fewer k-points, on the structure relaxed from parallel spins. With the full k-points, and relaxed only where that promised a gain, this state lies 4.1 meV per Ti below parallel spins. Relaxing this order promised next to no gain, so its structure is the one to which the parallel start relaxed. The list leaves out the state without moments, which lies at +5.9."]}}